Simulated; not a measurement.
{"material": "amorphous Zr₀.₆Si₀.₄O₂ on InGaAs₂", "family": "amorphous insulators on silicon, germanium and other cubic channels", "design": {"channel": "InGaAs2", "host": "Zr", "guest": "Si", "share": 0.4, "nitrogen": 0}, "what": "one cell of amorphous Zr₀.₆Si₀.₄O₂", "formula": "Zr21O70Si14", "method": "Quenched from the melt with the learned potential PET-MAD, which also gave the vibrations, and relaxed with its cell in r²SCAN (our DFT code). The gap with vibrations is from one snapshot, so its difference from the gap at rest is noisy. A gap is at Γ. It passes over one filled level for every 20 anions, and up to as many empty ones that are spread over fewer than ten atoms. The optical permittivity is from r²SCAN in VASP.", "check_against_measurements": {"summary": "This method failed its check, against internal photoemission from one group on 12 channels and photoemission from seven groups on silicon. Between channels, a change in the insulator's conduction edge over the channel's valence edge was 0.68 eV off (root mean square), where 0.5 was allowed and predicting no change gives 0.70. A change of insulator was 0.69 eV off for electrons, against 0.64, and 0.87 for holes, against 0.92. Without silica, both were about twice as far off as predicting no change. Against internal photoemission, the conduction edges of insulators other than silica lay 0.5 eV too low on silicon, on average, and 0.5 eV too high on germanium. Barriers for holes were 0.7 eV too high on average, and Al₂O₃'s and HfO₂'s on silicon 0.9 to 2.3 eV too high. Nine of the alloy channels weren't compared, SiGe among them. The channel's gap, which the barrier for electrons subtracts, is unchecked, as are the density, the permittivity and the bonds.", "properties": {}}, "caveats": ["By our own rule, a cell is partly crystallised if its cations' strongest Bragg peak is over half a perfect crystal's. Glassy ones have 0.15 to 0.4 of it, and some lie between.", "The hybrid's gaps of these glasses can miss those of real films by about 2 eV either way. Silica's is 9.9 eV against a measured 8.9 (Afanas'ev and Stesmans, 2000)."], "quench_ps": 13.8, "partly_crystallised": false, "density_g_cm3": 3.832, "optical_permittivity_zz": 3.357, "gap_ev": {"r2scan": 4.494, "hse06": 5.63, "dielectric_dependent_pbe0": 6.881, "dielectric_dependent_pbe0_with_vibrations": 6.542}, "cations": {"Si": {"anions_around": 4.071, "median_bond_angstrom": 1.628}, "Zr": {"anions_around": 6.19, "median_bond_angstrom": 2.115}}, "largest_force_left_ev_angstrom": 0.05, "structure_from_learned_potential": {"lattice_angstrom": [[11.449, 0.0, 0.0], [0.0, 11.449, 0.0], [0.0, 0.0, 11.449]], "sites_fractional": [["Zr", 0.0794, 0.3147, 0.9277], ["O", 0.2223, 0.1954, 0.2769], ["Zr", 0.3945, 0.5854, 0.7909], ["Zr", 0.5573, 0.7151, 0.5865], ["Si", 0.2684, 0.8573, 0.9573], ["O", 0.4558, 0.3186, 0.4621], ["O", 0.4258, 0.6374, 0.1423], ["Zr", 0.9745, 0.9215, 0.8971], ["Zr", 0.1401, 0.2021, 0.439], ["O", 0.6534, 0.1965, 0.314], ["Zr", 0.4501, 0.2808, 0.6353], ["O", 0.6032, 0.4915, 0.2606], ["O", 0.4256, 0.4067, 0.7905], ["O", 0.8451, 0.0612, 0.289], ["O", 0.2718, 0.5984, 0.3762], ["O", 0.5445, 0.9104, 0.9594], ["O", 0.7933, 0.5429, 0.0943], ["Si", 0.147, 0.4703, 0.6814], ["O", 0.2588, 0.2971, 0.0425], ["O", 0.2272, 0.5773, 0.7324], ["O", 0.4062, 0.7528, 0.4716], ["Zr", 0.6508, 0.8131, 0.8461], ["O", 0.6986, 0.7137, 0.1988], ["Si", 0.0624, 0.5817, 0.0867], ["Si", 0.3351, 0.9038, 0.7104], ["O", 0.5947, 0.8899, 0.4761], ["Zr", 0.6487, 0.9922, 0.6047], ["O", 0.2494, 0.999, 0.6551], ["O", 0.5564, 0.4218, 0.0197], ["O", 0.9725, 0.6974, 0.0764], ["O", 0.6839, 0.8277, 0.6733], ["O", 0.3483, 0.5085, 0.9631], ["O", 0.9893, 0.0925, 0.4493], ["O", 0.9226, 0.0212, 0.0252], ["Si", 0.9008, 0.4412, 0.7365], ["O", 0.0609, 0.2033, 0.619], ["O", 0.8175, 0.9874, 0.5123], ["Zr", 0.8482, 0.6266, 0.951], ["Si", 0.6905, 0.4494, 0.5949], ["O", 0.1491, 0.7727, 0.5164], ["O", 0.8278, 0.8448, 0.3321], ["O", 0.5315, 0.7012, 0.7799], ["Si", 0.9014, 0.9757, 0.3884], ["Si", 0.7272, 0.109, 0.2323], ["O", 0.0374, 0.5076, 0.9707], ["Zr", 0.4282, 0.3287, 0.9506], ["O", 0.4557, 0.1246, 0.0089], ["O", 0.947, 0.335, 0.8139], ["Si", 0.3236, 0.6186, 0.046], ["O", 0.2754, 0.2276, 0.563], ["O", 0.0125, 0.524, 0.2058], ["O", 0.3254, 0.7229, 0.944], ["O", 0.2185, 0.8206, 0.2994], ["Zr", 0.1245, 0.4972, 0.3492], ["Zr", 0.4788, 0.9757, 0.103], ["O", 0.1302, 0.8546, 0.9353], ["O", 0.1774, 0.3564, 0.7609], ["O", 0.4202, 0.2938, 0.1998], ["O", 0.9683, 0.9877, 0.7393], ["O", 0.013, 0.5122, 0.6887], ["Zr", 0.2721, 0.6534, 0.5552], ["O", 0.6702, 0.6714, 0.9563], ["O", 0.1806, 0.4889, 0.543], ["O", 0.4333, 0.5804, 0.6165], ["Zr", 0.4869, 0.0648, 0.838], ["Si", 0.8732, 0.1548, 0.0257], ["O", 0.8217, 0.4048, 0.6247], ["O", 0.0263, 0.9102, 0.3663], ["O", 0.5995, 0.3657, 0.6548], ["O", 0.5326, 0.1263, 0.6334], ["O", 0.6107, 0.67, 0.4065], ["Zr", 0.8791, 0.6765, 0.2419], ["O", 0.3174, 0.9095, 0.0774], ["Si", 0.1069, 0.7985, 0.3855], ["Si", 0.714, 0.1528, 0.8076], ["O", 0.6643, 0.4336, 0.4524], ["Si", 0.2759, 0.2944, 0.1889], ["O", 0.6765, 0.5884, 0.6115], ["Zr", 0.6483, 0.839, 0.3137], ["O", 0.8411, 0.8021, 0.886], ["O", 0.1961, 0.627, 0.1058], ["O", 0.3265, 0.9391, 0.8541], ["Zr", 0.3628, 0.7335, 0.3037], ["O", 0.8249, 0.5301, 0.8153], ["O", 0.2275, 0.4187, 0.2362], ["Zr", 0.2019, 0.161, 0.7192], ["O", 0.7617, 0.1717, 0.1114], ["O", 0.3687, 0.1918, 0.794], ["O", 0.0328, 0.6828, 0.3455], ["O", 0.1173, 0.1551, 0.8711], ["O", 0.8196, 0.1677, 0.8947], ["O", 0.6406, 0.9972, 0.2049], ["O", 0.3153, 0.7682, 0.6952], ["Si", 0.6775, 0.5497, 0.3699], ["O", 0.4828, 0.8528, 0.2409], ["O", 0.4768, 0.9289, 0.7016], ["Zr", 0.9241, 0.1009, 0.6181], ["O", 0.595, 0.2156, 0.8494], ["O", 0.7623, 0.1549, 0.6729], ["O", 0.8148, 0.5652, 0.3536], ["Zr", 0.5403, 0.3267, 0.3226], ["O", 0.0638, 0.3441, 0.4042], ["O", 0.6686, 0.0123, 0.8041], ["Zr", 0.6188, 0.5675, 0.0932], ["O", 0.9724, 0.2496, 0.0484]]}, "structure_after_r2scan": {"lattice_angstrom": [[11.531, 0.33, -0.029], [0.33, 11.246, 0.037], [-0.029, 0.037, 11.467]], "sites_fractional": [["Zr", 0.0813, 0.3082, 0.935], ["O", 0.226, 0.1933, 0.2768], ["Zr", 0.3925, 0.5917, 0.7949], ["Zr", 0.5568, 0.7125, 0.5886], ["Si", 0.266, 0.8659, 0.958], ["O", 0.4524, 0.3328, 0.4621], ["O", 0.4186, 0.6345, 0.1482], ["Zr", 0.9662, 0.912, 0.8954], ["Zr", 0.1435, 0.1982, 0.4391], ["O", 0.6462, 0.1949, 0.3145], ["Zr", 0.4495, 0.2872, 0.6341], ["O", 0.609, 0.4914, 0.2601], ["O", 0.4253, 0.4082, 0.7895], ["O", 0.8408, 0.0624, 0.2867], ["O", 0.281, 0.5998, 0.3815], ["O", 0.5408, 0.9098, 0.9585], ["O", 0.7914, 0.5115, 0.0785], ["Si", 0.1478, 0.4753, 0.6825], ["O", 0.2531, 0.2974, 0.0451], ["O", 0.2235, 0.5826, 0.7331], ["O", 0.4077, 0.7579, 0.4775], ["Zr", 0.6496, 0.8085, 0.8452], ["O", 0.7119, 0.7087, 0.1994], ["Si", 0.0601, 0.5838, 0.0896], ["Si", 0.3362, 0.9051, 0.7116], ["O", 0.5978, 0.8963, 0.4717], ["Zr", 0.6538, 0.9906, 0.6021], ["O", 0.2508, 0.0009, 0.6476], ["O", 0.5554, 0.415, 0.0205], ["O", 0.9609, 0.6988, 0.0816], ["O", 0.6818, 0.8214, 0.6713], ["O", 0.3474, 0.5088, 0.9648], ["O", 0.9865, 0.0931, 0.4503], ["O", 0.9119, 0.0188, 0.019], ["Si", 0.9042, 0.4393, 0.733], ["O", 0.0606, 0.2017, 0.6176], ["O", 0.8205, 0.9903, 0.5144], ["Zr", 0.8488, 0.6154, 0.953], ["Si", 0.6937, 0.4387, 0.5928], ["O", 0.1553, 0.7874, 0.5167], ["O", 0.8271, 0.8438, 0.34], ["O", 0.5331, 0.6958, 0.7825], ["Si", 0.9011, 0.9805, 0.3898], ["Si", 0.7214, 0.1096, 0.2275], ["O", 0.033, 0.509, 0.9744], ["Zr", 0.4299, 0.3264, 0.9498], ["O", 0.452, 0.1293, 0.0055], ["O", 0.954, 0.3331, 0.8145], ["Si", 0.3203, 0.6199, 0.0495], ["O", 0.2742, 0.2304, 0.5584], ["O", 0.0173, 0.527, 0.2107], ["O", 0.3264, 0.7271, 0.9482], ["O", 0.2219, 0.8213, 0.2966], ["Zr", 0.1338, 0.5005, 0.3556], ["Zr", 0.4746, 0.9784, 0.1024], ["O", 0.1291, 0.8588, 0.9369], ["O", 0.1787, 0.3584, 0.7624], ["O", 0.4208, 0.288, 0.1977], ["O", 0.9614, 0.9894, 0.7426], ["O", 0.0106, 0.5121, 0.6823], ["Zr", 0.2754, 0.6561, 0.5578], ["O", 0.6705, 0.6706, 0.9622], ["O", 0.1852, 0.4932, 0.5452], ["O", 0.4348, 0.5792, 0.6206], ["Zr", 0.4859, 0.0632, 0.8362], ["Si", 0.865, 0.1585, 0.0223], ["O", 0.8266, 0.3922, 0.6252], ["O", 0.0232, 0.9112, 0.3522], ["O", 0.603, 0.3587, 0.6523], ["O", 0.5307, 0.1252, 0.6314], ["O", 0.6107, 0.6689, 0.4042], ["Zr", 0.8858, 0.6819, 0.2555], ["O", 0.315, 0.9199, 0.0762], ["Si", 0.1129, 0.803, 0.384], ["Si", 0.7074, 0.1537, 0.8062], ["O", 0.6717, 0.4258, 0.45], ["Si", 0.2773, 0.2927, 0.1893], ["O", 0.6772, 0.5805, 0.6091], ["Zr", 0.6491, 0.8378, 0.3117], ["O", 0.837, 0.7951, 0.8834], ["O", 0.1899, 0.6306, 0.1008], ["O", 0.3222, 0.9446, 0.8529], ["Zr", 0.3703, 0.7333, 0.308], ["O", 0.8249, 0.5331, 0.8083], ["O", 0.2341, 0.422, 0.2386], ["Zr", 0.2037, 0.166, 0.7173], ["O", 0.7546, 0.1776, 0.1093], ["O", 0.3674, 0.1939, 0.7888], ["O", 0.0435, 0.6827, 0.3551], ["O", 0.1268, 0.1519, 0.8718], ["O", 0.8097, 0.18, 0.8924], ["O", 0.6402, 0.9973, 0.1989], ["O", 0.3173, 0.7673, 0.7021], ["Si", 0.6843, 0.5453, 0.3693], ["O", 0.4839, 0.8538, 0.2409], ["O", 0.4764, 0.9253, 0.7052], ["Zr", 0.9221, 0.1077, 0.6184], ["O", 0.5849, 0.2163, 0.8478], ["O", 0.7559, 0.1536, 0.6727], ["O", 0.8204, 0.5612, 0.3566], ["Zr", 0.5347, 0.3325, 0.3216], ["O", 0.0702, 0.3487, 0.4068], ["O", 0.6688, 0.0108, 0.8055], ["Zr", 0.6266, 0.5544, 0.0894], ["O", 0.9668, 0.2458, 0.0463]]}, "run_times": ["r²SCAN and HSE06 on the channel's crystal in our DFT code (8 atoms): 279 s on 16 vCPUs (AMD EPYC).", "melt, quench and vibrations of the glass with PET-MAD, 6 runs (105 atoms): 1,181 to 1,304 s each on 4 vCPUs (Intel Xeon).", "r²SCAN relaxation of the glass in our DFT code, 6 runs (105 atoms): 92 to 478 s each on 16 vCPUs (AMD EPYC, Intel Xeon).", "levels of the glass in our DFT code, once with HSE06 and twice with dielectric-dependent PBE0, 6 runs (105 atoms): 206 to 408 s each on 16 vCPUs (AMD EPYC, Intel Xeon).", "melt and quench of the insulator on the channel with PET-MAD, 10 runs (250 atoms): 950 to 1,869 s each on 16 vCPUs (AMD EPYC, Intel Xeon).", "r²SCAN relaxation of the stack in our DFT code, 10 runs (250 atoms): 314 to 780 s each on 16 vCPUs (AMD EPYC, Intel Xeon)."]}